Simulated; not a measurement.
{"formula": "C10H17N3O6", "space_group": "P-1", "property": "effective masses", "method": {"name": "r²SCAN+rVV10 without spin–orbit coupling or phonons, as the bare bands' conductivity masses, averaged over each edge's carriers at 300 K", "program": "The DFT code and BoltzTraP2 26.3.1"}, "notes": ["A carrier's mass is the harmonic mean over directions.", "The distance to the next band is the least at one k-point, among the states within 0.1 eV of the edge.", "A density-of-states mass gives the effective density of states at 300 K, and can lie under the conductivity mass where a band isn't parabolic.", "Values are capped at 50 mₑ. A heavier mass is only rough, and the interpolation's noise can make it far too light.", "Coordinates of k are in the reciprocal axes of the conventional cell."], "caution": "The crystal's structure or ground state is in some doubt; see the notes after the results.", "values": {"electron_mass_mₑ": 10, "electron_masses_by_direction_mₑ": {"at 4° from c": 5.1, "at 20° from a": 16, "at 15° from the normal to the ac plane": 31}, "electron_density_of_states_mass_mₑ": 7.5, "effective_density_of_conduction_states_at_300_K_per_cm3": 5.2e+20, "conduction_bottom_at": "zone-boundary point k = (0, 0, 0.5)", "distance_to_the_next_conduction_band_eV": 0.03, "hole_mass_mₑ": 5.1, "hole_masses_by_direction_mₑ": {"along a": 1.7, "at 12° from b": "over 50", "normal to the ab plane": "over 50"}, "hole_density_of_states_mass_mₑ": 7.5, "effective_density_of_valence_states_at_300_K_per_cm3": 5.2e+20, "valence_top_at": "zone-boundary point k = (0, 0.5, −0.5)", "distance_to_the_next_valence_band_eV": 0.6}, "structure": {"cell": {"a": 6.508, "b": 9.554, "c": 11.487, "alpha": 105.16, "beta": 105.94, "gamma": 102.13}, "sites": [["C", "2i", 0.0819, 0.2281, 0.4193], ["C", "2i", 0.1937, 0.4088, 0.9277], ["C", "2i", 0.217, 0.315, 0.0084], ["C", "2i", 0.2195, 0.8689, 0.7896], ["C", "2i", 0.2504, 0.6861, 0.6058], ["C", "2i", 0.2547, 0.5678, 0.9791], ["C", "2i", 0.278, 0.9452, 0.6118], ["C", "2i", 0.2988, 0.3992, 0.1433], ["C", "2i", 0.3336, 0.644, 0.1096], ["C", "2i", 0.3508, 0.5544, 0.1887], ["H", "2i", 0.1146, 0.257, 0.5222], ["H", "2i", 0.1422, 0.1335, 0.3832], ["H", "2i", 0.1605, 0.3267, 0.3987], ["H", "2i", 0.1103, 0.9594, 0.1361], ["H", "2i", 0.1208, 0.7793, 0.812], ["H", "2i", 0.185, 0.598, 0.6414], ["H", "2i", 0.1747, 0.9727, 0.8188], ["H", "2i", 0.2166, 0.0868, 0.0935], ["H", "2i", 0.1942, 0.645, 0.5013], ["H", "2i", 0.2375, 0.6302, 0.9128], ["H", "2i", 0.2136, 0.0398, 0.6406], ["H", "2i", 0.2407, 0.9051, 0.5082], ["H", "2i", 0.3147, 0.3356, 0.2088], ["H", "2i", 0.3988, 0.8907, 0.8353], ["H", "2i", 0.3787, 0.7666, 0.1493], ["H", "2i", 0.4326, 0.7266, 0.646], ["H", "2i", 0.4573, 0.9773, 0.6635], ["O", "2i", 0.0564, 0.2025, 0.7399], ["O", "2i", 0.0675, 0.4252, 0.7254], ["O", "2i", 0.1701, 0.1718, 0.9701], ["O", "2i", 0.2452, 0.0451, 0.1639], ["O", "2i", 0.4595, 0.5515, 0.3973], ["O", "2i", 0.4499, 0.7658, 0.37], ["N", "2i", 0.102, 0.3414, 0.791], ["N", "2i", 0.1658, 0.8176, 0.6472], ["N", "2i", 0.4255, 0.6291, 0.3285]], "relaxed_in": "r²SCAN+rVV10", "starting_structure": "a measured one from the Crystallography Open Database"}, "ground_state": {"method": "r²SCAN+rVV10", "program": "dft", "energy_above_hull_meV_per_atom": 366, "magnetic_order": "none"}, "notes_on_the_results": {"notes": ["The valence band comes within 0.02 eV of its top at the zone-boundary point k = (0, 0, 0.5) too.", "Holes, whose edge lies at the zone-boundary point k = (0, 0.5, −0.5): 1.71 mₑ along a, 220 at 12° from b and 7600 normal to the ab plane, with a harmonic mean of 5.08. Their band comes within 0.02 eV of that edge at the zone-boundary point k = (0, 0, 0.5), where the gap counts as direct. Their density-of-states mass, with all bands and valleys, is 7.51 mₑ. At the edge's own wavevector, the next band lies 0.76 eV lower. Among the states within 0.1 eV of the edge, that vertical distance falls to about 0.60 eV.", "The remaining notes are on the crystal's structure and ground state.", "Its volume ends 8% smaller than in the measured structure from which it began. The calculation leaves out thermal and zero-point expansion.", "In our tests on crystals of molecules, so narrow a gap in r²SCAN+rVV10 was typically 25 to 40% narrower than HSE06's, which may itself be too narrow."], "on_the_method": {"known_error": "We have no test on crystals of molecules or on bands as narrow as its electrons' and holes', whose masses depend strongly on the functional, and whose real carriers often hop as small polarons."}}, "run_times": {"this_property": ["r²SCAN+rVV10 single point with band energies, 4 runs (72 atoms, 24 k-points): from 33 s (bands at 50 k-points) to 1.9 min (bands at 293 k-points) on 16 vCPUs, summing to 3.8 min.", "BoltzTraP2, band interpolation and Boltzmann transport (72 atoms, 3 bands, 307 irreducible k-points): 3 s on 4 vCPUs (Intel Xeon).", "Together these used 60 vCPU-minutes."]}}